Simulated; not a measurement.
{"formula": "ScIr3B4", "space_group": "P6_3/m", "property": "shifts of the vibrations at Γ with pressure", "method": {"name": "harmonic modes at Γ, from force constants by perturbation theory in r²SCAN, in cells with 2% less and more volume, with the shape and atoms relaxed", "program": "The DFT code, with our own scripts for the modes and their slopes", "known_error": "In our only test on a metal, Sb, the slope was nearly twice the measured one, while in 14 insulators without moments, half of 62 measured slopes, all under 10 cm⁻¹ per GPa, were met within 0.4."}, "notes": ["A Grüneisen parameter is −d ln ν/d ln V, and a slope is that times the frequency over the bulk modulus, both at zero pressure and 0 K.", "In our tests, two codes' Grüneisen parameters differed by up to 0.15 for lines above 170 cm⁻¹, and mostly by up to 0.4 for those from 90 to 150, and none under 90 was compared. For a line near 90 cm⁻¹ that pressure softens fast, they were −5.9 and −4.4.", "In our tests on 20 non-magnetic metals in r²SCAN, 1.5 times the k-points along each axis changed the highest line's Grüneisen parameter by 3% or less in 18, and by 10 and 14% in the other two.", "The k-points can move a metal's low modes far: in our tests a denser mesh raised one by half in one metal, and made a large imaginary one real in another.", "The values leave out spin–orbit coupling."], "caution": "Some of these results are doubtful; see the notes after them.", "values": {"highest_mode_slope_cm-1_per_GPa": 5.2, "highest_mode_gruneisen_parameter": 1.4, "least_gruneisen_parameter_of_modes_from_50_cm-1": 1.1, "modes": [{"frequency_cm-1": 104, "symmetry": "E1g", "allowed_in": "Raman", "gruneisen_parameter": 1.4, "slope_cm-1_per_GPa": 0.5, "kinetic_energy_and_motion": "Ir 96%"}, {"frequency_cm-1": 121, "symmetry": "Bu", "allowed_in": "neither Raman nor infrared", "gruneisen_parameter": 2.1, "slope_cm-1_per_GPa": 0.9, "kinetic_energy_and_motion": "Ir 98%"}, {"frequency_cm-1": 123, "symmetry": "Ag", "allowed_in": "Raman", "gruneisen_parameter": 1.1, "slope_cm-1_per_GPa": 0.5, "kinetic_energy_and_motion": "Ir 99%"}, {"frequency_cm-1": 133, "symmetry": "E2u", "allowed_in": "neither Raman nor infrared", "gruneisen_parameter": 3.3, "slope_cm-1_per_GPa": 1.6, "kinetic_energy_and_motion": "Ir 92%"}, {"frequency_cm-1": 139, "symmetry": "E2g", "allowed_in": "Raman", "gruneisen_parameter": 1.8, "slope_cm-1_per_GPa": 0.9, "kinetic_energy_and_motion": "Ir 98%"}, {"frequency_cm-1": 150, "symmetry": "E1u", "allowed_in": "infrared", "gruneisen_parameter": 2.1, "slope_cm-1_per_GPa": 1.2, "kinetic_energy_and_motion": "Ir 98%"}, {"frequency_cm-1": 162, "symmetry": "Bg", "allowed_in": "neither Raman nor infrared", "gruneisen_parameter": 2.0, "slope_cm-1_per_GPa": 1.2, "kinetic_energy_and_motion": "Ir 95%"}, {"frequency_cm-1": 180, "symmetry": "Ag", "allowed_in": "Raman", "gruneisen_parameter": 1.74, "slope_cm-1_per_GPa": 1.1, "kinetic_energy_and_motion": "Ir 100%"}, {"frequency_cm-1": 187, "symmetry": "E2g", "allowed_in": "Raman", "gruneisen_parameter": 1.81, "slope_cm-1_per_GPa": 1.2, "kinetic_energy_and_motion": "Ir 98%"}, {"frequency_cm-1": 191, "symmetry": "Bu", "allowed_in": "neither Raman nor infrared", "gruneisen_parameter": 1.94, "slope_cm-1_per_GPa": 1.4, "kinetic_energy_and_motion": "Ir 99%"}, {"frequency_cm-1": 207, "symmetry": "Bg", "allowed_in": "neither Raman nor infrared", "gruneisen_parameter": 2.1, "slope_cm-1_per_GPa": 1.6, "kinetic_energy_and_motion": "Sc 94%"}, {"frequency_cm-1": 225, "symmetry": "Au", "allowed_in": "infrared", "gruneisen_parameter": 1.89, "slope_cm-1_per_GPa": 1.6, "kinetic_energy_and_motion": "Sc 90%"}, {"frequency_cm-1": 229, "symmetry": "E1u", "allowed_in": "infrared", "gruneisen_parameter": 1.77, "slope_cm-1_per_GPa": 1.5, "kinetic_energy_and_motion": "Sc 83%"}, {"frequency_cm-1": 239, "symmetry": "Au", "allowed_in": "infrared", "gruneisen_parameter": 1.83, "slope_cm-1_per_GPa": 1.6, "kinetic_energy_and_motion": "B 99%"}, {"frequency_cm-1": 266, "symmetry": "E2g", "allowed_in": "Raman", "gruneisen_parameter": 1.84, "slope_cm-1_per_GPa": 1.8, "kinetic_energy_and_motion": "Sc 95%"}, {"frequency_cm-1": 287, "symmetry": "E2u", "allowed_in": "neither Raman nor infrared", "gruneisen_parameter": 3.44, "slope_cm-1_per_GPa": 3.6, "kinetic_energy_and_motion": "B 96%"}, {"frequency_cm-1": 356, "symmetry": "E1u", "allowed_in": "infrared", "gruneisen_parameter": 3.83, "slope_cm-1_per_GPa": 5.0, "kinetic_energy_and_motion": "B 98%"}, {"frequency_cm-1": 489, "symmetry": "E1g", "allowed_in": "Raman", "gruneisen_parameter": 1.8, "slope_cm-1_per_GPa": 3.2, "kinetic_energy_and_motion": "B 96%"}, {"frequency_cm-1": 495, "symmetry": "E2u", "allowed_in": "neither Raman nor infrared", "gruneisen_parameter": 1.32, "slope_cm-1_per_GPa": 2.4, "kinetic_energy_and_motion": "B 96%"}, {"frequency_cm-1": 501, "symmetry": "Au", "allowed_in": "infrared", "gruneisen_parameter": 1.36, "slope_cm-1_per_GPa": 2.5, "kinetic_energy_and_motion": "B 93%"}, {"frequency_cm-1": 515, "symmetry": "Bg", "allowed_in": "neither Raman nor infrared", "gruneisen_parameter": 1.64, "slope_cm-1_per_GPa": 3.1, "kinetic_energy_and_motion": "B 91%"}, {"frequency_cm-1": 533, "symmetry": "Ag", "allowed_in": "Raman", "gruneisen_parameter": 1.17, "slope_cm-1_per_GPa": 2.3, "kinetic_energy_and_motion": "B 99%"}, {"frequency_cm-1": 535, "symmetry": "E1u", "allowed_in": "infrared", "gruneisen_parameter": 1.25, "slope_cm-1_per_GPa": 2.5, "kinetic_energy_and_motion": "B 90%"}, {"frequency_cm-1": 540, "symmetry": "E2g", "allowed_in": "Raman", "gruneisen_parameter": 1.17, "slope_cm-1_per_GPa": 2.3, "kinetic_energy_and_motion": "B 99%"}, {"frequency_cm-1": 576, "symmetry": "Bu", "allowed_in": "neither Raman nor infrared", "gruneisen_parameter": 1.34, "slope_cm-1_per_GPa": 2.8, "kinetic_energy_and_motion": "B 100%"}, {"frequency_cm-1": 631, "symmetry": "Ag", "allowed_in": "Raman", "gruneisen_parameter": 1.69, "slope_cm-1_per_GPa": 3.9, "kinetic_energy_and_motion": "B 99%"}, {"frequency_cm-1": 636, "symmetry": "E2g", "allowed_in": "Raman", "gruneisen_parameter": 1.73, "slope_cm-1_per_GPa": 4.0, "kinetic_energy_and_motion": "B 98%"}, {"frequency_cm-1": 644, "symmetry": "Bu", "allowed_in": "neither Raman nor infrared", "gruneisen_parameter": 1.38, "slope_cm-1_per_GPa": 3.2, "kinetic_energy_and_motion": "B 97%"}, {"frequency_cm-1": 671, "symmetry": "E1u", "allowed_in": "infrared", "gruneisen_parameter": 1.52, "slope_cm-1_per_GPa": 3.7, "kinetic_energy_and_motion": "B 98%"}, {"frequency_cm-1": 1012, "symmetry": "Bu", "allowed_in": "neither Raman nor infrared", "gruneisen_parameter": 1.4, "slope_cm-1_per_GPa": 5.2, "kinetic_energy_and_motion": "B 100%; stretches B–B"}], "bulk_modulus_GPa": 274, "percent_change_of_axes_for_1_percent_of_volume": {"a": 0.36, "c": 0.28}}, "structure": {"cell": {"a": 7.58, "c": 3.457}, "sites": [["Sc", "2c", "1/3", "2/3", 0.25], ["Ir", "6h", 0.3295, 0.0766, 0.25], ["B", "2b", 0, 0, 0], ["B", "6h", 0.4516, 0.4014, 0.25]], "relaxed_in": "r²SCAN", "starting_structure": "a measured one from the Crystallography Open Database"}, "ground_state": {"method": "r²SCAN", "program": "dft", "energy_above_hull_meV_per_atom": 0, "magnetic_order": "none"}, "notes_on_the_results": {"notes": ["If it's really a metal, free electrons largely hide the infrared lines.", "A separate calculation of its harmonic spectrum, by frozen waves, found no imaginary mode at its own wavevectors."]}, "run_times": {"this_property": ["r²SCAN relaxation in a fixed cell, 5 runs (16 atoms, 686 k-points): from 8 s (2 steps) to 24 s (5 steps) on 16 vCPUs, summing to 73 s.", "r²SCAN DFPT Γ-point phonons with their ground state, 3 runs (16 atoms, 686 k-points): 20 to 42 min each on 16 vCPUs, summing to 99 min.", "Together these used 27 vCPU-hours."]}}